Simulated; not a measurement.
{"formula": "ZrFeGe2", "space_group": "Pbam", "property": "Bader charges", "method": {"name": "r²SCAN, with Bader's analysis of the density", "program": "our DFT code", "known_error": "In our tests on over 100 crystals, our DFT code's and VASP's mean charges of an element differed by 0.01 e in the median, and by about 0.3 e at most, in perchlorates, where our DFT code's match a calculation with all the electrons."}, "notes": ["Sites are numbered by element in the order of the structure's list, and are given only where an element's atoms differ by 0.05 e or more.", "A Bader charge is not an oxidation state: in a salt it's usually smaller, and in an alloy it also counts how the atoms share the space.", "Our own script averages the atoms' charges, and gives any maximum of the density on a bond between two like atoms of a non-metal or metalloid to those atoms.", "Electrons between the atoms, as in an electride, count as an atom's unless the density has a maximum there.", "The remaining notes are on the crystal's structure and ground state.", "r²SCAN puts the magnetic metals Cr, Fe and Co too low in energy beside many of their compounds, so one that has been made can seem unstable, most of all where that element is among its competing phases.", "r²SCAN can give a metal moments that are too large, or that the real one lacks, and can choose the wrong order."], "structure": {"cell": {"a": 9.366, "b": 10.171, "c": 8.003}, "sites": [["Zr", "4g", 0.1692, 0.1823, 0], ["Zr", "8i", 0.1723, 0.4527, 0.2479], ["Fe", "4e", 0, 0, 0.2462], ["Fe", "8i", 0.0808, 0.7551, 0.2478], ["Ge", "4g", 0.0391, 0.6185, 0], ["Ge", "4g", 0.1302, 0.9007, 0], ["Ge", "4h", 0.0397, 0.6214, 0.5], ["Ge", "4h", 0.1232, 0.9031, 0.5], ["Ge", "8i", 0.1709, 0.1825, 0.3443]], "relaxed_in": "r²SCAN", "starting_structure": "a calculated one from the Materials Project"}, "values": {"mean_charges_e": {"Zr": 1.45, "Fe": 0.09, "Ge": -0.77}, "charges_of_unlike_sites_e": {"Ge1": -1.15, "Ge2": -1.07, "Ge3": -0.66, "Ge4": -0.44, "Ge5": -0.65}, "mean_basin_volumes_Å3": {"Zr": 14.3, "Fe": 12.3, "Ge": 18.5}}, "ground_state": {"method": "r²SCAN", "program": "our DFT code", "energy_above_hull_meV_per_atom": 9, "magnetic_order": "antiferromagnetic"}, "run_times": {"this_property": ["Our DFT code, r²SCAN single point with Bader charges (48 atoms, 120 k-points, spin-polarised): 14 min on 16 vCPUs (AMD EPYC)."]}}